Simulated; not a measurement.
{"formula": "Sr2Ni3IrSn4", "space_group": "P-4m2", "property": "magnetic moments under pressure", "method": {"name": "r²SCAN, from cells of slightly less and more volume with the shape and atoms relaxed, at 0 K", "program": "dft", "known_error": "In our tests of r²SCAN on three strongly magnetic metals, the net moment's fall with pressure was within 12% of the measured one in two of them, but three times too small in YFe₂, and in 29 crystals whose d ln m/d ln V was 1 or more, another meta-GGA found no magnetic order in half, and typically differed by a factor of two in the rest."}, "notes": ["The values leave out spin–orbit coupling."], "caution": "The crystal's structure or ground state is in some doubt; see the notes after the results.", "structure": {"cell": {"a": 4.439, "c": 10.671}, "sites": [["Sr", "2g", 0, 0.5, 0.2477], ["Ni", "1a", 0, 0, 0], ["Ni", "2g", 0, 0.5, 0.6268], ["Ir", "1b", 0.5, 0.5, 0], ["Sn", "1c", 0.5, 0.5, 0.5], ["Sn", "1d", 0, 0, 0.5], ["Sn", "2g", 0, 0.5, 0.8691]], "relaxed_in": "r²SCAN", "starting_structure": "a calculated one from the Alexandria database"}, "values": {"log_moment_slope_with_log_volume": 1.88, "hydrostatic_bulk_modulus_GPa": 87.2}, "ground_state": {"method": "r²SCAN", "program": "dft", "energy_above_hull_meV_per_atom": 31, "magnetic_order": "ferromagnetic", "kind_of_order_is_decided_in_this_method": false}, "notes_on_the_results": {"notes": ["With 2% less and more volume (steps of 0.02 in ln V), and the shape and atoms relaxed, in the same magnetic order, the pressure changes by +1.83 and −1.66 GPa, which is a bulk modulus of 87.2 GPa. Each 1% of volume changes a by 0.36% and c by 0.29%.", "The integral of the spin density's size, which is 0.07 μB per atom, changes by −3.89% when squeezed and by +3.64% when stretched, so d ln m/d ln V is 1.88. The net moment changes by −0.027 and +0.024 μB per formula unit.", "The remaining notes are on the crystal's structure and ground state.", "The magnetic order is undecided, since the lowest states are too close to rank with confidence. DFT often gives a metal weak moments that the real one lacks, so this one's may not be real."]}, "run_times": {"this_property": ["r²SCAN relaxation in a fixed cell, 5 runs (10 atoms, 432 k-points, spin-polarised): from 36 s (1 step) to 1.8 min (4 steps) on 16 vCPUs (Intel Xeon), summing to 5.2 min."]}}